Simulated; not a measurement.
{"formula": "SrMnO2Cl", "space_group": "Cmcm", "property": "altermagnetism and spin splitting", "method": {"name": "r²SCAN+U (U = 1.7 eV on Mn)", "program": "dft", "known_error": "Its classing of a given order agreed with a second analysis for all 137 antiferromagnets in our tests, so it is as sure as the calculated order and structure."}, "notes": ["The remaining notes are on the crystal's structure and ground state.", "In our tests on oxides, the gap in r²SCAN with a U missed measured ones by 0.5 eV on average, and was about as often too wide as too narrow.", "r²SCAN+U can choose the wrong magnetic order, or give one to a crystal that really has none."], "values": {"is_altermagnet": false, "largest_spin_moment_within_a_sphere_μB": 3.2}, "structure": {"cell": {"a": 5.709, "b": 11.847, "c": 5.445}, "sites": [["Sr", "4c", 0, 0.1216, 0.25], ["Mn", "4c", 0, 0.4936, 0.25], ["O", "8e", 0.273, 0, 0], ["Cl", "4c", 0, 0.7414, 0.25]], "relaxed_in": "r²SCAN+U (U = 1.7 eV on Mn)", "starting_structure": "a calculated one from the Alexandria database"}, "ground_state": {"method": "r²SCAN+U", "program": "dft", "energy_above_hull_meV_per_atom": 0, "magnetic_order": "antiferromagnetic"}, "notes_on_the_results": {"notes": ["In the calculated order, spins are opposed in all of the Mn–Mn pairs at 2.73 Å. The real crystal's pattern can be another.", "It isn't an altermagnet, since a translation takes one spin's atoms to the other's, which makes the two spins' bands the same at every k-point. None of the orders that were searched is one."]}}